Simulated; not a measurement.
{"material": "amorphous Ge₂₄Se₆₂Te₁₄", "nominal_atomic_percent": {"Ge": 24.0, "Se": 62.0, "Te": 14.0}, "how_its_cells_were_made": "A learned potential (a NEP) cooled 6 melts of about 100 atoms (starting temperature 1200 K) at 0.7 K/ps, under 0.3 GPa, and another, PET-MAD, annealed them. VASP, in r²SCAN+rVV10 without spin, then relaxed each glass's atoms and volume at 0 K. The melts were cooled under a load, which was chosen to bring six trial glasses near their measured densities. So fast a quench leaves more disorder than a real glass has, and the composition may really crystallise or unmix.", "cells": 6, "density": {"method": "The volume that VASP's r²SCAN+rVV10 gave after the learned potential's quench.", "known_error": "It was about 4% under the measured density in 32 chalcogenide glasses and films.", "g_per_cm3": 4.38}, "thermal_conductivity": {"method": "Calculated by the harmonic theory of Allen and Feldman, in r²SCAN+rVV10 without spin, by our plane-wave PAW DFT code. That relaxed each cell's atoms again at its volume, to 0.003 eV/Å, and found its force constants by perturbation theory, at 300 eV and Γ. They were interpolated to 4×4×4 wavevectors, with the long-ranged forces of the Born charges. Those forces are left out in cell 6, where the filled and empty levels at that k-point, which may be a defect's, lie within 0.5 eV, and the levels there are smeared by 0.05 eV. A mode's diffusivity sums its couplings to the others by the heat flux, and we gave that sum's delta function a Gaussian's standard deviation of 0.36 to 0.37 meV, which is four spacings of the lower half of the modes. The modes have Bose–Einstein statistics, and the structure is frozen at every temperature. Anharmonicity, the long free paths of sound waves, any electrons' heat and a film's interfaces are left out.", "known_error": "It usually reads low, and it failed its check on changes. For about 35 chalcogenide glasses and films at room temperature, it gave a median of about 0.75 of the measured value, and 0.6 to 1.15 for eight in ten. Most bulk selenides read about 0.7, as did Ge₂Sb₂Te₅, the best-measured film, while one laboratory's films and two Te-rich glasses mostly read high. It followed the changes among bulk Ge–Ga–Se glasses, but among like tellurides it did worse than assuming none. Other temperatures are unchecked, and many such glasses soften or crystallise below 600 K.", "numerical_tests": "In tests on about ten chalcogenide cells, another k-point moved the value at 300 K by up to 4%, and the recommended 500 eV by about 1% at most. Leaving out the Born charges' forces lowered it by 2 to 6%. VASP's force constants, with our own sum, gave 7% more in one cell. Twice the atoms moved GeSe₂'s by −1 ± 3%.", "at_300_k_w_per_m_k": 0.128, "its_standard_error_over_the_cells": 0.002, "by_cell_at_300_k_w_per_m_k": {"1": 0.127, "2": 0.129, "3": 0.129, "4": 0.136, "5": 0.125, "6": 0.123}, "thermal_diffusivity_at_300_k_mm2_per_s": 0.104, "by_temperature_w_per_m_k": {"100 K": 0.116, "150 K": 0.122, "200 K": 0.126, "250 K": 0.127, "300 K": 0.128, "400 K": 0.129, "500 K": 0.13, "600 K": 0.13}}, "minimum_thermal_conductivity": {"method": "Cahill and Pohl's formula, for comparison, with the speeds of sound from Voigt's averages of VASP's r²SCAN+rVV10 elastic constants. For those a learned potential proposed how the ions follow a strain.", "known_error": "It reads high. For about 35 chalcogenides, the value at 300 K was a median 1.3 times the measured one, and 1.1 to 2.1 for eight in ten. Such cells' Young's moduli average about 14% under the measured ones, so the speeds are probably a little low.", "longitudinal_and_transverse_speeds_km_per_s": [2.1, 1.13], "at_300_k_w_per_m_k": 0.24, "at_high_temperature_w_per_m_k": 0.24}, "thermodynamics": {"method": "Our harmonic sums over the same r²SCAN+rVV10 modes of our DFT code, at constant volume.", "known_error": "They weren't checked against measurements. They leave out anharmonicity, expansion, the glass transition and the configurational entropy.", "heat_capacity_j_per_g_k": {"100 K": 0.206, "150 K": 0.244, "200 K": 0.264, "250 K": 0.274, "300 K": 0.281, "400 K": 0.287, "500 K": 0.29, "600 K": 0.292}, "vibrational_entropy_at_300_k_j_per_k_and_mole_of_atoms": 41.9, "zero_point_energy_mev_per_atom": 26.7}, "vibrations": {"method": "Our sums over the same harmonic r²SCAN+rVV10 modes and Allen–Feldman diffusivities of our DFT code, with the cells pooled. A participation ratio is 1 where all atoms share a mode's energy equally.", "known_error": "They weren't checked against measurements. In four cells of various glasses, VASP's wavenumbers agreed within about 5 cm⁻¹ (root mean square). So small a cell describes the lowest band poorly, and overstates a localised mode's participation ratio.", "columns": ["per cent of the modes", "their mean diffusivity in mm²/s", "per cent of the conductivity at 300 K", "their mean participation ratio at Γ", "per cent of the infrared intensity at Γ, by the Born charges of cells 1, 2, 3, 4 and 5"], "by_wavenumber_per_cm": {"0 to 20": [3.3, 0.4, 13.3, 0.38, 0.1], "20 to 40": [9.1, 0.256, 23.6, 0.44, 0.6], "40 to 60": [10.7, 0.186, 20.0, 0.42, 1.2], "60 to 80": [11.6, 0.142, 16.5, 0.43, 2.2], "80 to 100": [10.7, 0.101, 10.7, 0.4, 3.4], "100 to 120": [7.8, 0.069, 5.3, 0.34, 3.3], "120 to 140": [4.2, 0.049, 2.0, 0.26, 1.6], "140 to 160": [2.1, 0.013, 0.3, 0.14, 1.5], "160 to 180": [2.3, 0.009, 0.2, 0.06, 3.2], "180 to 200": [5.3, 0.016, 0.8, 0.13, 2.8], "200 to 220": [5.9, 0.013, 0.7, 0.09, 5.3], "220 to 240": [3.7, 0.005, 0.2, 0.06, 5.0], "240 to 260": [5.6, 0.034, 1.7, 0.15, 31.0], "260 to 280": [6.3, 0.041, 2.3, 0.16, 19.0], "280 to 300": [6.3, 0.028, 1.5, 0.16, 11.3], "300 to 320": [4.6, 0.023, 0.9, 0.13, 8.0], "320 to 340": [0.4, 0.004, 0.0, 0.05, 0.4]}}, "dielectric_response": {"method": "Perturbation theory in r²SCAN+rVV10 by our DFT code, on one shifted k-point, with the ions' part from the harmonic modes at Γ. One soft mode can dominate that part in a cell, so these are medians over cells 1, 2, 3, 4 and 5.", "known_error": "These weren't checked against measurements, and defect levels in a quenched cell's gap can inflate them. In 99 chalcogenide cells the electronic constant was a median 6% above that of a method in VASP, and the static one 9%.", "electronic_dielectric_constant": 6.96, "static_dielectric_constant": 10.0, "mean_born_charges_e": {"Ge": 2.41, "Se": -1.03, "Te": 0.43}}, "run_times": ["r²SCAN+rVV10 relaxation, perturbation theory with a field and Allen–Feldman sums in our DFT code, 5 runs (100 atoms): 1,070 to 3,017 s each on 16 vCPUs (AMD EPYC).", "r²SCAN+rVV10 relaxation, perturbation theory and Allen–Feldman sums in our DFT code (100 atoms): 1,061 s on 16 vCPUs (AMD EPYC)."]}